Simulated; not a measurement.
{"formula": "Sr2Mg4AgAu3", "space_group": "P-4m2", "property": "optical response and colour of a metal", "method": {"name": "r²SCAN", "program": "dft", "known_error": "In our tests on 21 metals, its reflectance near 633 nm missed the measured one by 4 percentage points in the median, but by 19 to 28 in copper, TiN and AuAl₂, and in an earlier test by 38 in VN."}, "notes": ["The spectrum is that of independent particles, without local fields or spin–orbit coupling. The free electrons' damping isn't calculated, but taken as 0.1 eV. The transitions between bands are smeared by 0.1 eV, and their lifetimes, which would smooth peaks and dips, are left out.", "A reflectance is a flat surface's at normal incidence, and the colour is that of its mirror reflection in daylight. They and ε are means over polarisations. The film is free-standing and has that mean ε, and the sunlight is AM1.5G. The sphere is far smaller than the wavelength, and a value for a range is a mean over photon energy.", "r²SCAN puts the filled d bands of Au too high, so any transitions from them begin too low, in a true metal by some tenths of an eV.", "The lowest plasmon is taken as the first energy at which ε₁ rises through zero with an ε₂ under 2, or under 5 if that zero is sharp. The strongest peak of energy loss can lie far higher."], "values": {"unscreened_plasma_energy_of_free_electrons_eV": 4.91, "least_unscreened_plasma_energy_over_polarisations_eV": 4.11, "polarisation_of_plasmon_and_onset": "across c", "lowest_plasmon_eV": 4.17, "interband_onset_eV": null, "width_of_clear_window_above_plasmon_eV": 0.0, "reflectance_percent": {"450 nm": 76, "550 nm": 76, "633 nm": 77, "650 nm": 77}, "permittivity_at_633_nm": {"ε1": -15, "ε2": 10}, "interband_ε2": {"0.5 eV": 95, "0.75 eV": 57, "1 eV": 44, "1.25 eV": 25, "1.5 eV": 15, "2 eV": 9.7, "3 eV": 2.6, "5 eV": 4.0}, "plasmonic_quality_−ε1/ε2_at_633_nm": 1.4, "colour_CIELAB": {"L*": 90, "a*": 0, "b*": 0, "C*": 0}, "sunlight_absorbed_by_an_opaque_piece_percent": 22, "daylight_through_a_10_nm_film_percent": 37, "width_of_hyperbolic_range_eV": 0.0, "absorption_of_a_small_sphere_in_water_um2_per_um3": {"400 to 700 nm": 26, "700 to 1350 nm": 3.3}, "mean_interband_ε2_from_800_to_2500_nm": 43}, "structure": {"cell": {"a": 4.701, "c": 10.888}, "sites": [["Sr", "2g", 0, 0.5, 0.2598], ["Mg", "1a", 0, 0, 0], ["Mg", "1b", 0.5, 0.5, 0], ["Mg", "2g", 0, 0.5, 0.6215], ["Ag", "1c", 0.5, 0.5, 0.5], ["Au", "1d", 0, 0, 0.5], ["Au", "2g", 0, 0.5, 0.8666]], "relaxed_in": "r²SCAN", "starting_structure": "a calculated one from the Alexandria database"}, "ground_state": {"method": "r²SCAN", "program": "dft", "energy_above_hull_meV_per_atom": 46, "magnetic_order": "none"}, "notes_on_the_results": {"notes": ["The free electrons' plasma energy is 4.91 eV (5.3 across c and 4.1 along c). The plasmon is given for light polarised across c, where the crystal conducts best. With the transitions between bands, the lowest plasmon lies at 4.17 eV, where that polarisation's ε₁ rises through zero and ε₂, with the free electrons' part, is 2.0. By axis, the lowest plasmons are: 4.17 eV across c and none under 8 eV (a zero at 4.54 eV is too damped) along c.", "Up to 8 eV, the mean ε₂ of the transitions between bands has a local peak of 4.5 at 5.2 eV. For light polarised across c, the ε₂ of the transitions between bands is already over 1 at 0.3 eV, the lowest energy that is looked at, so no onset is given. It is over 1 at the plasmon, so no clear window, in which it would stay under 1, opens there.", "At 633 nm, depending on the polarisation, it reflects 77% across c and 75% along c, a contrast of 3 points by the unrounded values.", "Between 0.5 and 5 eV, a small sphere of it in water absorbs with its most prominent peak at 3.49 eV, where its cross-section for each volume is 203 μm² per μm³ and ε is −3.4 + 1.5i for the polarisation that absorbs most. The sphere's plasmon needs ε₁ near −3.5 and a small ε₂.", "From 4.18 eV to 4.53 eV, ε₁ is negative for one polarisation and positive for another, and that is the widest of several such stretches. But to count as hyperbolic it has to be larger in size than ε₂ in both, and no such range is 0.05 eV wide. Within that stretch it comes nearest at 4.43 eV, where ε is 0.59 + 2.7i across c and −0.51 + 2.3i along c."]}, "run_times": {"this_property": ["r²SCAN single point with independent-particle optics (10 atoms, 256 k-points, 128-point k-mesh for the optics, 150 bands, k·p interpolation between the k-points): 2.1 min on 4 vCPUs (AMD EPYC)."]}}